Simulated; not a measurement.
{"formula": "Fe6Ga5", "space_group": "C2/m", "property": "surface energy and work function", "of": {"face": "(1 1 -1)", "terminations": ["half a plane of Ga, with Ga at 0.55 Å, Fe at 0.71 Å, Ga at 0.87 Å, Fe at 1.32 Å, 2 Ga at 1.44 Å and Fe at 1.76 Å beneath it as cut", "Fe, with half a plane of Ga at 0.14 Å and Fe at 0.44 Å beneath it as cut"]}, "method": {"name": "r²SCAN on a slab", "program": "dft", "known_error": "In our r²SCAN tests on four faces of Fe and Ni, work functions were 0.25 to 1.0 eV too low, and Fe's mean surface energy matched measurement; other magnets' are untested."}, "notes": ["Those differ slightly, which adds to the error of any difference between the runs, and can by itself fail a check.", "The slab was started in the crystal's magnetic order, and no other was tried at the face.", "The surface stress is rough: in our test on one face of a metal, it went from 0.8 to 1.9 N/m with the mesh and the thickness.", "The moments are sizes, for each element's outermost atoms, however deep those lie. Each is within a sphere whose radius is about 0.4 of its atom's shortest bond, so a change in that bond at the face changes the value by that alone.", "The cut isn't flat, but goes round some atoms.", "The slab's two sides differ, so its energy and stress are their means, and any pair of numbers is in the order of the terminations.", "The slab is bare and stoichiometric. A learned potential (PET-OMat) chose its cut and starting positions, from which r²SCAN relaxed it, with its middle held. A reconstruction may have been missed, and no other thickness was tried.", "The remaining notes are on the crystal's structure and ground state.", "r²SCAN puts the magnetic metals Cr, Fe and Co too low in energy beside many of their compounds, so one that has been made can seem unstable, most of all where that element is among its competing phases.", "r²SCAN can give a metal moments that are too large, or that the real one lacks, and can choose the wrong order."], "values": {"mean_surface_energy_J_per_m2": 1.74, "work_function_eV": [4.36, 4.17], "mean_tensile_surface_stress_averaged_over_directions_N_per_m": 1.6, "outer_atoms_move_out_from_slab_middle_A": [{"Ga": -0.14}, {"Fe": -0.11}], "moment_within_spheres_of_topmost_atoms_μB": [{"Fe": 2.87}, {"Fe": 3.05}], "their_moment_within_spheres_in_the_crystal_μB": [{"Fe": 2.59}, {"Fe": 2.74}]}, "structure": {"cell": {"a": 10.052, "b": 7.88, "c": 7.648, "beta": 107.08}, "sites": [["Fe", "4e", 0.25, 0.25, 0], ["Fe", "4g", 0, 0.207, 0], ["Fe", "4i", 0.1082, 0, 0.8112], ["Fe", "4i", 0.3678, 0, 0.4944], ["Fe", "8j", 0.2236, 0.2753, 0.3298], ["Ga", "4i", 0.1183, 0, 0.4726], ["Ga", "4i", 0.1878, 0, 0.1613], ["Ga", "4i", 0.3745, 0, 0.9055], ["Ga", "8j", 0.0387, 0.3026, 0.7049]], "relaxed_in": "r²SCAN", "starting_structure": "a calculated one from the Materials Project", "slab": {"atoms": 44, "thickness_A": 10.4, "surface_cell": {"a": 6.39, "b": 8.76, "gamma": 91.6}}}, "ground_state": {"method": "r²SCAN", "program": "dft", "energy_above_hull_meV_per_atom": 11, "magnetic_order": "ferromagnetic"}, "notes_on_the_results": {"notes": ["The cut breaks 30.4 Fe–Ga (2.50 to 2.63 Å), 16.1 Ga–Ga (2.53 to 3.25 Å) and 14.3 Fe–Fe (2.53 to 2.87 Å) bonds per nm², for the two new faces together.", "Another cut of this face gives 1.71 J/m², as the mean of its two sides.", "Another cut of this face gives 1.83 J/m²."]}, "run_times": {"this_property": ["The learned potential PET-OMat, first guess at the structure, which DFT may not use (22 atoms): 8 s on 4 vCPUs (AMD EPYC).", "The learned potential PET-OMat, screening and relaxations of candidate slabs, 4 runs (at most 96 atoms): from 1.9 min (1 face) to 5.4 min (12 faces) on 16 vCPUs, summing to 12 min.", "r²SCAN relaxation in a fixed cell, 6 runs (spin-polarised, cell with vacuum): from 3.1 min (44 atoms, 36 k-points, 6 steps) to 10 min (88 atoms, 18 k-points, 8 steps) on 16 vCPUs (AMD EPYC), summing to 36 min.", "r²SCAN single point, 9 runs (spin-polarised): from 1.8 min (22 atoms, 9×9×9 k-mesh) to 8.8 min (88 atoms, 40 k-points, cell with vacuum) on 16 vCPUs (AMD EPYC), summing to 46 min.", "r²SCAN single point, 3 runs (spin-polarised): from 7.0 min (44 atoms, 440 k-points) to 14 min (88 atoms, 40 k-points, cell with vacuum) on 32 vCPUs, summing to 29 min.", "r²SCAN relaxation in a fixed cell, unfinished (88 atoms, 20 k-points, spin-polarised, cell with vacuum): 5.1 h on 16 vCPUs (AMD EPYC).", "r²SCAN relaxation in a fixed cell (88 atoms, 15 k-points, spin-polarised, cell with vacuum, 5 steps): 4.8 h on 16 vCPUs (AMD EPYC).", "Together these used 199 vCPU-hours.", "These runs were for 8 cuts of its faces together."]}}